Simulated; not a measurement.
{"material": "P6/mmm HfB₂(0001) on P4/mmm FePt(101)", "family": "joints between two conductors", "design": {"substrate": "FePt", "film": "HfB2", "fit": 1}, "method": "One abrupt interface between two stoichiometric slabs in vacuum, at 0 K, with the film strained to the substrate. Indices are on the axes of each space group's standard setting. Each crystal was relaxed beforehand in r²SCAN+rVV10 in VASP. The learned potential PET-MAD ranked its faces and endings, and with D3 chose the arrangement, and but for magnetic metals and some other magnets set the film's thinning and inner displacements and each slab's far face, which DFT holds as they are. r²SCAN+rVV10 in our DFT code (PAW, 480 eV, dipole correction) relaxed up to 6 Å on each side of the interface, and the same atoms of each slab alone, for up to three pairs of endings. The values are those of the pair with the highest work of separation less the cost of its two cuts, which is the potential's less what the bare slabs gain in DFT.", "check_against_measurements": {"summary": "The works were compared with published values for 30 pairs. The 6 pairs of solid elements, whose values rest on estimated surface energies, were 0.27 J/m² off (root mean square), but the 24 of a metal on a carbide, nitride or boride, mostly measured as liquid drops and then raised by 28% (the median by which the solid metals' calculated surface energies exceed their liquids' measured surface tensions), were 1.3 J/m² too high on average, and their differences hardly beat predicting none (1.15 against 1.26 J/m²). The work functions of 41 faces, nearly all of elements, were 0.31 eV off, and 0.11 eV too low on average. Works between other compounds, and the distance, are unchecked. About a fifth of the library was added after this comparison: most of its magnets, ordered alloys and semimetals, every crystal of over 24 atoms, and those with Pr, Nd or a noble gas.", "properties": {"work of separation": {"bar": "missed, with an error in a change of 1.18 J/m², against a bar of 0.45 and 1.44 for predicting no change", "least_change_taken_as_resolved": "1.45 J/m²"}, "contact potential": {"bar": "missed, with an error in a change of 0.41 eV, against a bar of 0.30 and 0.82 for predicting no change", "least_change_taken_as_resolved": "0.45 eV"}}}, "warnings": ["Nothing tests how far the two crystals would react in time, or whether this interface could be grown. Other faces, endings or oxygen contents can give very different values."], "substrate": {"formula": "FePt", "space_group": "P4/mmm", "lattice_lengths_A": [2.727, 2.727, 3.709], "face": "(101)", "cells_in_the_ending": 1, "outer_planes_before_relaxing": "FePt, FePt at 2.2 Å", "on_the_relaxed_bare_face": "each element's outermost atom lies at a depth of 0.0 Å for Fe and 0.3 Å for Pt", "bare_work_function_eV": 4.8}, "film": {"formula": "HfB2", "space_group": "P6/mmm", "lattice_lengths_A": [3.133, 3.133, 3.475], "face": "(0001)", "cells_in_the_ending": 1, "outer_planes_before_relaxing": "Hf, B₂ at 1.7 Å", "on_the_relaxed_bare_face": "each element's outermost atom lies at a depth of 0.0 Å for Hf and 1.7 Å for B", "note": "The lattice lengths are the unstrained crystal's, and the bare levels the strained film's.", "bare_work_function_eV": 4.84}, "fit": "3 cells of HfB₂(0001) on 2 of FePt(101), with [01-10] along [1-1-1], in 25.1 Å² and 60 atoms; the film is strained by +0.5% and −2.0% in the plane and +0.7% along its normal", "values": {"work_of_separation_J_per_m2": 4.92, "shortest_distance_across_A": 2.59, "contact_potential_eV": 0.04}, "standard_errors": {}, "definitions": {"work_of_separation_J_per_m2": "The energy to part the interface into two relaxed slabs, with the film still strained.", "shortest_distance_across_A": "The shortest distance between an atom of the substrate and one of the film.", "contact_potential_eV": "The film's work function less the substrate's, on the bare faces that join."}, "search": ["the learned potential PET-MAD, with D3's dispersion, relaxed 32 placings of 2 pairs of endings, and has a work of separation of 5.60 J/m² for this one", "FePt ends, before relaxing and in one cell of its face, in FePt, FePt at 2.2 Å", "HfB₂ ends, before relaxing and in one cell of its face, in Hf, B₂ at 1.7 Å", "FePt's (101) is (111) on the fcc-like axes that are often used for it", "the potential has no spin, and was given Cr in place of Fe", "in the search, ferromagnetic FePt kept its bulk's structure throughout"], "other_endings": ["in the same DFT with HfB₂ ending in B₂, Hf at 1.7 Å, which ranks 0.44 J/m² behind: contact potential +1.42 eV and work of separation 4.52 J/m², with a bare work function of 6.22 eV for HfB₂ and B–Pt nearest across (its joined cell's furthest atom, of B, moved 0.19 Å)"], "bonding": "shortest distance across 2.59 Å (Hf–Pt, the film's atom first); contacts within 1.17 times their covalent radii and 0.7 Å of both atoms' shortest: Hf–Pt 15.9 per nm² at 2.59–3.29 Å, Hf–Fe 23.9 per nm² at 2.82–3.11 Å", "structure": {"cell_A": [[2.727, 4.604, 0.0], [-2.727, 4.604, 0.0], [0.0, 0.0, 40.32]], "symbols": "Fe Pt Fe Pt Fe Pt Fe Pt Fe Pt Fe Pt Fe Pt Fe Pt Fe Pt Fe Pt Fe Pt Fe Pt B B Hf B B Hf B B Hf B B Hf B B Hf B B Hf B B Hf B B Hf B B Hf B B Hf B B Hf B B Hf", "substrate_atoms": 24, "positions_from_the_learned_potential_A": [[-0.0, 1.13, 7.44], [1.36, 3.43, 7.44], [-0.0, 2.75, 9.64], [-1.36, 5.05, 9.64], [0.0, 4.36, 11.84], [-1.36, 6.66, 11.84], [-0.0, 1.37, 14.03], [1.36, 3.67, 14.03], [0.0, 2.99, 16.23], [-1.36, 5.29, 16.23], [0.0, 0.0, 18.43], [1.36, 2.3, 18.43], [0.0, 5.73, 7.44], [-1.36, 3.43, 7.44], [-0.0, 7.35, 9.64], [1.36, 5.05, 9.64], [-0.0, 8.96, 11.84], [1.36, 6.66, 11.84], [-0.0, 5.98, 14.03], [-1.36, 3.67, 14.03], [0.0, 7.59, 16.23], [1.36, 5.29, 16.23], [0.0, 4.6, 18.43], [1.36, 6.91, 18.43], [-0.44, 4.58, 32.88], [-2.27, 4.58, 32.88], [-1.36, 6.11, 31.26], [-0.44, 4.58, 29.51], [-2.27, 4.58, 29.51], [-1.36, 6.11, 27.78], [-0.44, 4.58, 26.03], [-2.27, 4.58, 26.03], [-1.36, 6.12, 24.3], [-0.44, 4.58, 22.58], [-2.28, 4.58, 22.58], [-1.36, 6.06, 20.86], [-0.44, 1.51, 32.88], [0.46, 6.11, 32.88], [-1.36, 3.04, 31.26], [-0.44, 1.51, 29.51], [0.46, 6.11, 29.51], [-1.36, 3.05, 27.78], [-0.44, 1.51, 26.03], [0.46, 6.11, 26.03], [-1.36, 3.04, 24.3], [-0.45, 1.51, 22.56], [0.46, 6.12, 22.56], [-1.36, 3.1, 20.86], [-0.44, 7.64, 32.88], [0.46, 3.04, 32.88], [1.37, 4.58, 31.26], [-0.44, 7.65, 29.51], [0.46, 3.04, 29.51], [1.37, 4.58, 27.78], [-0.44, 7.65, 26.03], [0.46, 3.04, 26.03], [1.37, 4.58, 24.3], [-0.45, 7.64, 22.56], [0.46, 3.04, 22.56], [1.37, 4.57, 20.83]], "relaxed_positions_A": [[0.0, 1.13, 7.44], [1.36, 3.43, 7.44], [0.0, 2.75, 9.64], [-1.36, 5.05, 9.64], [0.0, 4.36, 11.84], [-1.36, 6.66, 11.84], [-0.02, 1.35, 14.05], [1.36, 3.64, 14.02], [-0.09, 2.89, 16.17], [-1.36, 5.28, 16.23], [0.16, 0.11, 18.45], [1.36, 2.65, 18.35], [0.0, 5.73, 7.44], [-1.36, 3.43, 7.44], [0.0, 7.35, 9.64], [1.36, 5.05, 9.64], [0.0, 8.96, 11.84], [1.36, 6.66, 11.84], [0.01, 5.95, 14.05], [-1.36, 3.67, 14.01], [0.08, 7.49, 16.17], [1.36, 5.14, 16.28], [-0.16, 4.72, 18.45], [1.36, 6.82, 18.51], [-0.43, 4.82, 32.87], [-2.26, 4.82, 32.87], [-1.35, 6.36, 31.25], [-0.44, 4.82, 29.5], [-2.26, 4.82, 29.5], [-1.35, 6.36, 27.77], [-0.44, 4.82, 26.03], [-2.26, 4.82, 26.03], [-1.35, 6.36, 24.29], [-0.43, 4.83, 22.55], [-2.26, 4.83, 22.55], [-1.35, 6.33, 20.81], [-0.43, 1.75, 32.87], [0.47, 6.36, 32.87], [-1.35, 3.29, 31.25], [-0.44, 1.75, 29.5], [0.47, 6.35, 29.5], [-1.35, 3.29, 27.77], [-0.44, 1.75, 26.03], [0.47, 6.36, 26.03], [-1.35, 3.29, 24.29], [-0.44, 1.75, 22.54], [0.47, 6.36, 22.54], [-1.35, 3.31, 20.85], [-0.43, 7.89, 32.87], [0.47, 3.29, 32.87], [1.38, 4.82, 31.25], [-0.44, 7.89, 29.5], [0.47, 3.29, 29.5], [1.38, 4.82, 27.77], [-0.44, 7.89, 26.03], [0.47, 3.29, 26.03], [1.38, 4.82, 24.28], [-0.44, 7.89, 22.53], [0.47, 3.29, 22.53], [1.38, 4.82, 20.82]], "largest_force_eV_per_A": 0.043}, "run_times": ["structure search with the learned potential PET-MAD and D3 (60 atoms): 67 s on 16 vCPUs (Intel Xeon).", "r²SCAN+rVV10 relaxation of a slab in our DFT code, 6 runs (24 to 60 atoms): 78 to 2,333 s each on 16 vCPUs (AMD EPYC, Intel Xeon).", "r²SCAN+rVV10 single point of a slab in our DFT code, 5 runs (24 to 60 atoms): 66 to 1,075 s each on 16 vCPUs (AMD EPYC, Intel Xeon)."]}